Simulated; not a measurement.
{"formula": "BiInV2O8", "space_group": "P-3m1", "property": "dielectric response", "method": {"name": "r²SCAN perturbation theory, at 0 K", "program": "dft", "known_error": "In our tests of r²SCAN on salts of Pb or Bi, without spin–orbit coupling, no electronic permittivity under 10 was compared with a measurement."}, "notes": ["The indices and the reflectance, at normal incidence, hold well below the gap and above the vibrations, and the polarisability is by Clausius and Mossotti's relation. A single permittivity is a mean over directions, and the single index and the reflectance follow from the mean electronic permittivity. The principal indices are listed lowest first, and the birefringence is their spread.", "Tensors have x along a and y in the plane of a and b, and a Born tensor is that of the atom at its site's listed position, with a row for each direction of the field. An element's sites are numbered in the structure's order.", "The listed frequencies are harmonic, at Γ and transverse, with each degenerate set given once, and a negative one is imaginary. Stability away from Γ wasn't calculated.", "The remaining notes are on the crystal's structure and ground state.", "With spin–orbit coupling a gap in r²SCAN is usually too narrow, so it needn't be nearer the real one than the gap without."], "caution": "Some of these results are doubtful; see the notes after them.", "structure": {"cell": {"a": 5.658, "c": 6.529}, "sites": [["Bi", "1a", 0, 0, 0], ["In", "1b", 0, 0, 0.5], ["V", "2d", "1/3", "2/3", 0.2037], ["O", "2d", "1/3", "2/3", 0.9563], ["O", "6i", 0.1618, 0.8382, 0.278]], "relaxed_in": "r²SCAN", "starting_structure": "a calculated one from the Alexandria database"}, "values": {"static_permittivity": null, "electronic_permittivity": 4.17, "ionic_permittivity": null, "refractive_index": 2.04, "principal_refractive_indices": [1.926, 2.099, 2.099], "birefringence": 0.172, "reflectance_below_the_gap": 0.117, "electronic_polarisability_Å3_per_formula_unit": 22.2, "static_permittivity_tensor": null, "electronic_permittivity_tensor": [[4.4, 0, 0], [0, 4.4, 0], [0, 0, 3.71]], "born_charges_e": [{"site": "Bi", "mean": 4.62, "tensor": [[4.6, 0, 0], [0, 4.6, 0], [0, 0, 4.66]]}, {"site": "In", "mean": 4.25, "tensor": [[3.78, 0, 0], [0, 3.78, 0], [0, 0, 5.19]]}, {"site": "V", "mean": 3.86, "tensor": [[4.82, 0, 0], [0, 4.82, 0], [0, 0, 1.94]]}, {"site": "O1", "mean": -1.01, "tensor": [[-0.7, 0, 0], [0, -0.7, 0], [0, 0, -1.63]]}, {"site": "O2", "mean": -2.43, "tensor": [[-3.75, 1.7, 0.18], [1.7, -1.79, -0.1], [0.26, -0.15, -1.74]]}], "infrared_active_frequencies_cm-1": [-53, 101, 123, 191, 258, 309, 326, 390, 737, 846, 989], "permittivity_that_each_adds": null, "other_optical_frequencies_cm-1": [113, 126, 152, 180, 210, 349, 403, 430, 719, 893, 988], "highest_polar_longitudinal_frequency_cm-1": 1007}, "ground_state": {"method": "r²SCAN", "program": "dft", "energy_above_hull_meV_per_atom": 87, "magnetic_order": "none"}, "notes_on_the_results": {"notes": ["The static permittivity is too unsure to count as a result. A vibration at Γ is imaginary, at 53i cm⁻¹, so in r²SCAN the crystal would distort, unless zero-point motion or heat holds it. The ions' response holds only at a minimum. Moving the atoms along the vibration at 53i cm⁻¹ would lower the space group to Cm or C2, or further, depending on how its components are combined. From the electrons and the real vibrations alone, the static permittivity would be 20.1 in the plane of a and b and 17.7 along c, with a mean of 19.3. That leaves out a polar vibration that came out imaginary or at zero, so a real crystal's value may be far higher for a field along that vibration's dipole.", "The lowest optical vibration's kinetic energy is 48% O, 35% Bi and 14% In, and the highest one's 78% O and 21% V.", "By site, the lowest vibration's kinetic energy is 35% Bi, 28% O1, 20% O2 and 14% In.", "The structure's symmetry forbids piezoelectricity.", "The remaining notes are on the crystal's structure and ground state.", "Without spin–orbit coupling, a wide gap in r²SCAN of an oxide of Bi is typically within about 10% of the measured edge of absorption."]}, "run_times": {"this_property": ["r²SCAN DFPT Γ-point phonons, permittivity and Born charges with their ground state (12 atoms, 4×4×4 k-mesh, further k-points of its own for the field's response): 24 s on 16 vCPUs (Intel Xeon)."]}}